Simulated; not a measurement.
{"formula": "Ni2B", "space_group": "I4/mcm", "property": "relaxed structure and ground state", "method": {"name": "r²SCAN+rVV10", "program": "dft", "in_general": "The crystal is relaxed with density functional theory in a plane-wave PAW code, using r²SCAN+rVV10, with spin. That is r²SCAN, a meta-GGA functional, with the nonlocal rVV10 term for dispersion forces. DFT starts from a learned potential's guess (PET-MAD or PET-OMat) where that lies near the starting structure, and from the starting structure too where the guess goes far. A few collinear magnetic orders are tried wherever a moment survives, and the relaxation keeps the starting symmetry unless such an order lowers it. All this is at 0 K, for perfectly ordered crystals, without zero-point energy, spin–orbit coupling or a Hubbard U."}, "structure": {"cell": {"a": 4.917, "c": 4.201}, "sites": [["Ni", "8h", 0.1687, 0.6687, 0], ["B", "4a", 0, 0, 0.25]], "relaxed_in": "r²SCAN+rVV10", "starting_structure": "a measured one from the Crystallography Open Database", "before_relaxation": {"space_group": "I4/mcm", "cell": {"a": 4.991, "c": 4.247}, "sites": [["Ni", "8h", 0.1677, 0.6677, 0], ["B", "4a", 0, 0, 0.25]]}}, "values": {"volume_Å3_per_atom": 8.47, "density_g_per_cm3": 8.38, "formation_energy_eV_per_atom": -0.298, "cohesive_energy_eV_per_atom": 5.67, "band_gap_eV": 0.0, "magnetic_order": "none"}, "measured": ["Measured at an unlisted temperature: a = 4.991 Å and c = 4.247 Å (Havinga et al., Journal of the Less Common Metals, 1972; COD 1511265). The relaxed volume is 4.0% smaller. In the measured cell, the relaxed fractional coordinates put every atom within 0.01 Å of its measured place."], "notes_on_the_results": {"notes": ["Relaxed Ni₂B: space group I4/mcm, 6 atoms in the primitive cell, 8.47 Å³ per atom, 8.38 g/cm³", "Neighbours: Ni has 4 B at 2.11 Å and 11 Ni at 2.35 to 2.68 Å. B has 2 B at 2.10 Å and 8 Ni at 2.11 Å.", "Formation energy: −0.298 eV per atom, from ferromagnetic fcc Ni (space group Fm-3m) and α-rhombohedral B (space group R-3m).", "Cohesive energy: 5.67 eV per atom, from free atoms. The elements' own are Ni 4.91, B 6.30. The calculated values leave out spin–orbit coupling.", "Magnetism: no moments. No lower state came from starting with parallel or opposed spins.", "Band gap (r²SCAN+rVV10): none, so it is a metal. The density of states at the Fermi level, averaged over about 0.1 eV, is 0.57 per eV per atom."]}, "run_times": {"this_calculation": ["r²SCAN+rVV10 single point, 11 runs: from 6 s (6 atoms, 9×9×9 k-mesh, light settings) to 20 s (6 atoms, 9×9×9 k-mesh, spin-polarised, light settings) on 4 vCPUs (AMD EPYC), summing to 2.0 min.", "r²SCAN+rVV10 single point (12 atoms, 360 k-points, spin-polarised, light settings): 9 s on 16 vCPUs (Intel Xeon).", "r²SCAN+rVV10 relaxation (6 atoms, 9×9×9 k-mesh, 8 steps): 11 s on 4 vCPUs (AMD EPYC).", "r²SCAN+rVV10 single point with band energies (6 atoms, 864 k-points, bands at 349 k-points): 12 s on 4 vCPUs (AMD EPYC).", "Together these used 12 vCPU-minutes."]}}